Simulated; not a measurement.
{"formula": "Ca3VN3", "space_group": "Cmcm", "property": "point defect", "of": {"defect": "Ca vacancy", "site": ["Ca", "4c", 0, 0.1083, 0.25]}, "method": {"name": "HSE06 supercell at one k-point, with the atoms held where r²SCAN left them after a search in PBEsol, and corrected for its size", "program": "VASP 6.6.1, with our DFT code for the band gap and the permittivities, and pydefect 0.10.1 for the correction", "known_error": "This sort of defect wasn't checked systematically, but donors' levels deeper than 0.1 eV were 0.3 eV from measured ones on average, and anion vacancies' 0.5 eV."}, "caution": "Some of these results are doubtful; see the notes after them.", "structure": {"cell": {"a": 8.49, "b": 10.329, "c": 5.053}, "sites": [["Ca", "4c", 0, 0.1083, 0.25], ["Ca", "8g", 0.2138, 0.3848, 0.25], ["V", "4c", 0, 0.6973, 0.25], ["N", "4c", 0, 0.8728, 0.25], ["N", "8g", 0.1928, 0.6241, 0.25]], "relaxed_in": "r²SCAN", "starting_structure": "a measured one from the Crystallography Open Database"}, "values": {"stable_charges": null, "transition_levels": null}, "ground_state": {"method": "r²SCAN", "program": "our DFT code", "energy_above_hull_meV_per_atom": 0, "magnetic_order": "none"}, "notes_on_the_results": {"notes": ["Charges from +2 to −2 were calculated, in a supercell of 56 atoms whose images lie 9.9 Å apart. There, at one mean-value k-point, away from Γ, VASP relaxed 15 defect structures with PBEsol, and then, with r²SCAN, the best at each charge that the defect held. A relaxation stops, often at its first step in the second functional, once it is predicted to gain under 4 meV more in the first or 8 meV in the second, and that gain is counted. One that runs out of steps may have up to 50 meV left. The size correction (after Kumagai and Oba) uses a static permittivity of 14 to 20 by axis. Of two sites it is on the one that is lowest at a charge of 0, by 0.91 eV in PBEsol. Its other charges were started only there, and on another site its levels may differ.", "VASP then ran HSE06 on three of the defect's structures and on the perfect cell, with the atoms held. Those are the states that were stable in r²SCAN or might become so, and the hybrid hasn't tested any other charge. The valence-band top is the perfect cell's highest level, moved by r²SCAN's step from its k-point to the true top, and the gap of 1.9 eV is HSE06's by our DFT code.", "Its levels in HSE06 aren't settled, since not every run finished soundly.", "Counting from the valence-band top, the study from r²SCAN's energies, in the same gap, has (0/−1) not settled; (−1/−2) at 0.94 eV.", "These further numbers aren't settled. By HSE06's own states, at −1 and −2, (−1/−2) lies 0.88 eV above the valence-band top.", "The remaining notes are on the crystal's structure and ground state.", "At its size, the gap in r²SCAN is typically 20 to 40% too narrow, by our tests, and can be under half the real one."]}, "run_times": {"this_property": ["Our DFT code, r²SCAN single point (14 atoms, 48 k-points): 7 s on 4 vCPUs (AMD EPYC).", "Our DFT code, HSE06 single point with band energies (14 atoms, 64 k-points, bands at 2 k-points): 77 s on 16 vCPUs (AMD EPYC).", "Our DFT code, r²SCAN single point with band energies (14 atoms, 90 k-points, bands at 4 k-points): 14 s on 4 vCPUs (AMD EPYC).", "Our DFT code, r²SCAN DFPT Γ-point phonons, permittivity and Born charges with their ground state (14 atoms, 90 k-points, 432-point k-mesh for the density and further k-points of its own for the field's response): 1.8 min on 16 vCPUs (AMD EPYC).", "pydefect, finite-size charge corrections, 15 runs: 2 to 4 s each on 4 vCPUs, summing to 34 s.", "Its runs, timed or not, include those on the perfect crystal, and the semilocal search for the defect's structures."]}}